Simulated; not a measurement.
{"material": "amorphous SiO₂/largely crystalline HfO₂ with an oxide layer of 50% Lu and 50% Mo", "family": "dipole layers between amorphous silica and largely crystalline hafnia", "design": {"dopant": "Lu", "codopant": "Mo", "share": 50}, "added_cations_1e14_per_cm2": {"Lu": 3.63, "Mo": 3.63}, "method": "Learned potentials made this structure. NEP89 quenched the two films, and PET-MAD relaxed them, and then, with every mass set to 25 u, melted the middle of the stack at 5000 K, held it at 3200 K for 4.5 ps, cooled it to 1400 K in 9 ps and then to 100 K, and relaxed it. r²SCAN at 500 eV (PAW, Γ point, dipole correction) then relaxed it for up to 12 steps, towards 0.12 eV/Å. Atoms tagged 0 stayed where the potentials put them, and those tagged 2 moved as one body. The undoped stacks' and crystalline oxides' values were calculated beforehand in the DFT code, with the same PAW files. A threshold shift is the vacuum step of a blank, which is the same stack with a layer of HfO₂, less this stack's.", "check_against_measurements": "This method missed its check: for six elements, differences between mean shifts were 0.32 V off, where 0.25 was allowed and predicting no change gives 0.44. That supports a large change's direction, and not its size. The other quantities are unchecked. No measured shift was compared for Lu. No measured shift was compared for Mo.", "limits": "There is no silicon channel, gate metal or fixed charge, and the layer was put at the interface by hand. The potentials have no explicit long-range electrostatics. PET-MAD's energies favour large dipoles more than r²SCAN's do, so it probably exaggerates differences between layers. The slab's free faces can set its gap. The melt's height is fixed by an assumed volume for each oxide, which the added thickness mostly repeats.", "note": "This is one small glass. Its step scatters from glass to glass by 0.6 to 1.2 V, depending on the layer, so only the mean of many is a prediction. A state's shares are as the DFT code divides it among the atoms, and another division would give other shares.", "zero_of_the_shifts": "The blank only adds HfO₂ to HfO₂, which should shift nothing, yet its vacuum step lies 0.26 ± 0.05 V from that of the stack with no layer, for an unknown cause. So the zero of these shifts is unsure by about that much, and those from the blank were mostly more negative than the measured ones. This layer's mean shift is negative from the blank and positive from the stack with no layer, so the calculation doesn't show which way it moves a threshold.", "threshold_shift_of_all_cells_V": {"mean": -0.122, "standard_error": 0.081, "cells": 127, "mean_from_the_stack_with_no_layer": 0.147}, "r2SCAN": {"vacuum_step_hafnia_less_silica_eV": -1.56, "slab_gap_eV": 2.637, "highest_filled_state_shares": {"O": 0.91, "Si": 0.03, "Hf": 0.0, "Mo": 0.0, "Lu": 0.06}, "lowest_empty_state_shares": {"O": 0.37, "Si": 0.01, "Hf": 0.01, "Mo": 0.59, "Lu": 0.02}, "threshold_shift_V": 0.035, "largest_force_left_eV_per_angstrom": 0.114, "dopants": {"Lu": {"effective_coordination_number": 5.04, "oxygen_bond_angstrom": 2.172, "share_of_its_oxygens_on_Si": 0.2, "share_of_its_oxygens_on_Hf": 0.5}, "Mo": {"effective_coordination_number": 4.0, "oxygen_bond_angstrom": 1.785, "share_of_its_oxygens_on_Si": 0.22, "share_of_its_oxygens_on_Hf": 0.28}}, "Si_O_Si_bridges": 43, "oxygens_on_one_Si": 10, "O_O_bonds": 0}, "structure_from_the_learned_potentials": {"cell_angstrom": [10.5, 10.5, 30.0], "elements": "O Si Si O O O Si O O O O Si O Si Si O Si Si O O O Si Si O O O O O O O O O Si O O O Si Si O O O Si O O O O Si O Si O Si O O O O Si O O Si Si O O Si Si O O Si O Si O O O Hf O O Hf O O Hf O O O Hf Hf Hf O O Hf O O Hf O O Hf O O O Hf O O O O O O Hf Hf O O O O O O O O O O O Hf Hf O O O O O O Hf Hf O O Hf O O Hf Hf Hf O O O O Hf O Hf Hf Hf O O O O O Mo Mo Mo O Lu Lu Lu Lu O Mo O O O O O O O O O O O", "tags": "11011110011110101111101110110111100101000000001100000110011111001001000012212211222112212211122211111112211121121222122111212212221122222111122111111111111111111111111111", "positions_angstrom": [[1.324, 2.412, 9.572], [1.662, 7.995, 9.431], [0.545, 3.571, 8.86], [8.852, 9.52, 16.442], [0.08, 4.618, 10.015], [5.559, 6.4, 15.364], [8.982, 7.037, 13.047], [4.433, 6.752, 5.273], [5.133, 9.379, 5.769], [7.558, 9.936, 10.04], [4.871, 5.516, 9.502], [10.028, 6.056, 10.512], [9.35, 7.185, 14.605], [8.955, 9.348, 6.909], [5.0, 9.109, 13.277], [5.259, 4.156, 5.329], [2.29, 9.826, 11.896], [6.334, 10.436, 10.982], [9.864, 6.035, 12.125], [2.8, 0.265, 8.792], [5.127, 4.606, 13.291], [8.358, 6.497, 8.163], [9.387, 0.357, 17.122], [6.428, 1.54, 11.171], [4.071, 1.998, 9.717], [4.256, 7.725, 7.71], [8.643, 6.378, 9.742], [0.332, 7.386, 10.082], [6.817, 6.023, 8.086], [3.376, 9.772, 16.678], [6.239, 9.708, 12.416], [5.424, 9.232, 14.797], [4.398, 0.489, 9.076], [9.848, 2.943, 7.885], [9.446, 10.3, 8.123], [4.834, 7.479, 12.852], [4.066, 5.213, 5.707], [2.52, 1.456, 9.922], [5.896, 3.523, 7.739], [5.955, 1.586, 5.813], [10.474, 4.151, 5.596], [6.244, 3.152, 6.193], [1.408, 8.662, 7.946], [2.59, 8.597, 5.706], [10.284, 9.016, 5.984], [8.441, 7.936, 7.483], [7.559, 2.683, 10.79], [0.941, 9.505, 12.726], [6.064, 0.06, 6.427], [7.864, 3.404, 6.006], [1.165, 8.214, 6.413], [2.559, 4.74, 5.259], [1.379, 4.453, 7.762], [8.608, 1.813, 9.852], [2.256, 0.872, 11.394], [1.242, 4.994, 6.21], [0.971, 6.608, 6.242], [2.542, 6.641, 9.296], [9.91, 9.842, 12.27], [8.931, 0.234, 9.621], [4.933, 10.047, 10.276], [6.975, 3.964, 9.964], [9.262, 3.897, 6.671], [3.867, 6.323, 8.5], [2.361, 8.879, 10.582], [5.434, 0.229, 7.927], [4.122, 8.143, 6.112], [10.054, 10.264, 10.688], [6.134, 4.733, 8.8], [9.126, 5.378, 7.313], [7.634, 10.082, 6.27], [3.843, 5.244, 7.306], [3.939, 2.271, 19.433], [5.566, 7.625, 22.924], [5.564, 10.348, 22.731], [9.071, 7.55, 16.501], [9.065, 7.624, 22.923], [7.317, 5.139, 24.686], [0.342, 7.502, 19.498], [8.914, 0.776, 18.713], [9.068, 10.348, 22.731], [0.314, 2.698, 24.736], [9.065, 3.846, 24.312], [9.046, 4.824, 20.588], [7.245, 2.3, 19.446], [3.814, 5.139, 24.686], [9.063, 2.374, 22.923], [3.781, 7.485, 19.469], [3.814, 7.947, 24.738], [7.315, 2.697, 24.741], [9.089, 10.066, 20.568], [7.261, 7.442, 17.276], [3.847, 8.965, 20.884], [9.066, 9.095, 24.314], [0.316, 7.947, 24.737], [0.316, 10.39, 24.688], [3.643, 1.991, 17.335], [2.08, 4.831, 20.6], [9.079, 6.237, 19.171], [7.291, 8.967, 20.76], [5.533, 6.271, 19.21], [0.266, 0.934, 20.943], [9.142, 8.653, 19.034], [0.314, 5.14, 24.686], [2.066, 3.845, 24.312], [7.314, 7.45, 19.377], [3.773, 6.235, 21.086], [5.612, 0.969, 19.137], [7.315, 10.388, 24.688], [3.801, 0.985, 21.057], [9.008, 8.485, 12.359], [9.067, 5.099, 22.728], [0.312, 3.77, 20.714], [2.066, 10.348, 22.731], [5.566, 5.099, 22.73], [5.566, 2.374, 22.925], [7.322, 6.214, 21.064], [5.566, 3.846, 24.313], [7.315, 6.51, 23.212], [7.441, 0.996, 21.014], [0.347, 3.097, 17.205], [0.34, 6.235, 21.092], [2.066, 2.373, 22.923], [2.287, 3.528, 18.902], [3.815, 2.698, 24.739], [3.815, 1.259, 23.214], [5.571, 4.858, 20.632], [7.316, 7.947, 24.74], [2.064, 5.099, 22.729], [2.065, 9.095, 24.313], [7.31, 3.687, 20.916], [2.052, 6.198, 19.109], [0.314, 6.509, 23.211], [5.566, 9.095, 24.314], [0.314, 1.259, 23.213], [2.065, 7.625, 22.921], [3.815, 10.389, 24.689], [5.608, 3.472, 19.05], [0.304, 8.943, 20.94], [2.055, 10.09, 20.637], [2.061, 8.694, 19.144], [7.314, 1.259, 23.214], [3.815, 6.51, 23.212], [5.557, 10.074, 20.578], [3.833, 3.722, 20.888], [0.532, 0.154, 17.315], [5.469, 8.75, 18.884], [7.474, 6.347, 13.059], [9.253, 0.481, 13.158], [9.225, 3.738, 16.307], [2.357, 0.607, 17.003], [5.755, 6.122, 13.658], [3.681, 7.27, 17.271], [8.476, 2.174, 13.925], [0.299, 2.316, 19.222], [2.267, 3.563, 16.704], [5.446, 8.352, 16.639], [2.162, 8.031, 14.98], [2.106, 7.116, 16.374], [0.516, 7.525, 17.235], [3.559, 9.698, 12.882], [8.844, 3.434, 18.889], [9.319, 5.454, 16.687], [8.159, 3.178, 12.177], [2.231, 0.91, 19.018], [2.001, 1.563, 15.579], [7.56, 3.51, 15.777], [8.962, 1.577, 16.188], [9.941, 3.6, 14.706], [2.085, 5.451, 15.801]]}, "structure_after_r2SCAN": {"cell_angstrom": [10.5, 10.5, 30.0], "elements": "O Si Si O O O Si O O O O Si O Si Si O Si Si O O O Si Si O O O O O O O O O Si O O O Si Si O O O Si O O O O Si O Si O Si O O O O Si O O Si Si O O Si Si O O Si O Si O O O Hf O O Hf O O Hf O O O Hf Hf Hf O O Hf O O Hf O O Hf O O O Hf O O O O O O Hf Hf O O O O O O O O O O O Hf Hf O O O O O O Hf Hf O O Hf O O Hf Hf Hf O O O O Hf O Hf Hf Hf O O O O O Mo Mo Mo O Lu Lu Lu Lu O Mo O O O O O O O O O O O", "tags": "11011110011110101111101110110111100101000000001100000110011111001001000012212211222112212211122211111112211121121222122111212212221122222111122111111111111111111111111111", "positions_angstrom": [[1.331, 2.41, 9.576], [1.671, 7.996, 9.429], [0.545, 3.571, 8.86], [9.011, 9.241, 16.435], [0.083, 4.611, 10.006], [5.654, 6.208, 15.22], [9.054, 6.965, 13.026], [4.433, 6.752, 5.273], [5.133, 9.379, 5.769], [7.577, 9.916, 10.049], [4.872, 5.515, 9.505], [10.045, 6.052, 10.488], [9.449, 6.984, 14.58], [8.955, 9.348, 6.909], [5.036, 9.022, 13.248], [5.259, 4.156, 5.329], [2.33, 9.809, 11.906], [6.351, 10.418, 10.985], [9.939, 5.982, 12.102], [2.805, 0.255, 8.807], [5.194, 4.551, 13.043], [8.358, 6.497, 8.163], [9.596, 0.068, 17.092], [6.444, 1.524, 11.169], [4.077, 1.995, 9.719], [4.256, 7.725, 7.71], [8.646, 6.376, 9.744], [0.335, 7.388, 10.07], [6.817, 6.023, 8.086], [3.55, 9.378, 16.667], [6.261, 9.69, 12.418], [5.506, 9.007, 14.764], [4.403, 0.485, 9.083], [9.848, 2.943, 7.885], [9.446, 10.3, 8.123], [4.864, 7.425, 12.723], [4.066, 5.213, 5.707], [2.528, 1.452, 9.929], [5.896, 3.523, 7.739], [5.955, 1.586, 5.813], [10.474, 4.151, 5.596], [6.244, 3.152, 6.193], [1.408, 8.662, 7.946], [2.59, 8.597, 5.706], [10.284, 9.016, 5.984], [8.441, 7.936, 7.483], [7.568, 2.668, 10.779], [0.981, 9.493, 12.742], [6.064, 0.06, 6.427], [7.864, 3.404, 6.006], [1.165, 8.214, 6.413], [2.559, 4.74, 5.259], [1.379, 4.453, 7.762], [8.627, 1.792, 9.86], [2.29, 0.857, 11.404], [1.242, 4.994, 6.21], [0.971, 6.608, 6.242], [2.539, 6.634, 9.29], [9.954, 9.792, 12.257], [8.948, 0.212, 9.629], [4.948, 10.043, 10.276], [6.985, 3.949, 9.956], [9.262, 3.897, 6.671], [3.867, 6.323, 8.5], [2.38, 8.86, 10.593], [5.434, 0.229, 7.927], [4.122, 8.143, 6.112], [10.082, 10.218, 10.676], [6.134, 4.733, 8.8], [9.126, 5.378, 7.313], [7.634, 10.082, 6.27], [3.843, 5.244, 7.306], [4.202, 1.888, 19.409], [5.827, 7.222, 22.9], [5.826, 9.945, 22.706], [9.296, 7.269, 16.494], [9.326, 7.222, 22.898], [7.578, 4.736, 24.661], [0.594, 7.126, 19.468], [9.158, 0.428, 18.703], [9.329, 9.945, 22.707], [0.576, 2.295, 24.711], [9.327, 3.443, 24.288], [9.302, 4.448, 20.568], [7.51, 1.936, 19.442], [4.076, 4.736, 24.661], [9.325, 1.971, 22.898], [4.041, 7.11, 19.444], [4.076, 7.544, 24.713], [7.576, 2.294, 24.716], [9.342, 9.683, 20.535], [7.485, 7.089, 17.233], [4.108, 8.575, 20.868], [9.328, 8.692, 24.29], [0.577, 7.544, 24.713], [0.578, 9.986, 24.664], [3.91, 1.619, 17.331], [2.336, 4.457, 20.569], [9.326, 5.872, 19.159], [7.544, 8.582, 20.724], [5.791, 5.892, 19.192], [0.526, 0.552, 20.916], [9.394, 8.287, 18.986], [0.576, 4.736, 24.661], [2.327, 3.442, 24.288], [7.556, 7.071, 19.344], [4.023, 5.848, 21.053], [5.88, 0.596, 19.127], [7.576, 9.985, 24.663], [4.053, 0.592, 21.025], [9.072, 8.43, 12.388], [9.328, 4.696, 22.704], [0.575, 3.396, 20.707], [2.328, 9.945, 22.706], [5.827, 4.696, 22.705], [5.827, 1.971, 22.901], [7.574, 5.831, 21.036], [5.827, 3.442, 24.288], [7.576, 6.107, 23.188], [7.703, 0.609, 20.997], [0.602, 2.791, 17.168], [0.607, 5.858, 21.06], [2.327, 1.97, 22.898], [2.532, 3.151, 18.898], [4.077, 2.295, 24.714], [4.076, 0.856, 23.189], [5.824, 4.474, 20.61], [7.577, 7.544, 24.715], [2.326, 4.696, 22.705], [2.327, 8.692, 24.289], [7.56, 3.303, 20.919], [2.299, 5.819, 19.057], [0.576, 6.106, 23.187], [5.828, 8.692, 24.29], [0.575, 0.856, 23.188], [2.326, 7.222, 22.897], [4.077, 9.986, 24.664], [5.87, 3.098, 19.039], [0.55, 8.558, 20.908], [2.307, 9.705, 20.61], [2.319, 8.317, 19.135], [7.576, 0.856, 23.19], [4.076, 6.107, 23.187], [5.812, 9.691, 20.55], [4.088, 3.335, 20.868], [0.738, -0.155, 17.252], [5.71, 8.385, 18.855], [7.53, 6.327, 12.966], [9.254, 0.425, 13.115], [9.507, 3.465, 16.264], [2.575, 0.259, 16.978], [5.803, 6.053, 13.486], [3.949, 6.893, 17.254], [8.489, 2.111, 13.89], [0.552, 1.958, 19.204], [2.545, 3.214, 16.71], [5.658, 8.042, 16.584], [2.45, 7.621, 14.915], [2.363, 6.78, 16.357], [0.779, 7.246, 17.191], [3.598, 9.656, 12.9], [9.109, 3.082, 18.912], [9.659, 5.172, 16.673], [8.177, 3.161, 12.169], [2.47, 0.531, 18.987], [2.286, 1.235, 15.555], [7.804, 3.318, 15.796], [9.147, 1.334, 16.229], [10.154, 3.334, 14.637], [2.283, 5.106, 15.817]]}, "run_times": ["melt and quench of 2 cells with the learned potential PET-MAD, 64 runs (170 atoms): 2,502 to 6,261 s each on 4 vCPUs (AMD EPYC, Intel Xeon).", "r²SCAN relaxation, 128 runs (170 atoms): 121 to 1,230 s each on 16 vCPUs (AMD EPYC, Intel Xeon).", "HSE06 single point, 4 runs (170 atoms): 420 to 879 s each on 16 vCPUs (AMD EPYC)."]}